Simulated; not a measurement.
{"formula": "Bi4GeTe7", "space_group": "P-3m1", "property": "relaxed structure and ground state", "method": {"name": "vdW-DF3-opt2", "program": "VASP 6.6.1", "in_general": "The crystal is relaxed with density functional theory in VASP, a plane-wave PAW code, using vdW-DF3-opt2, a nonlocal van der Waals functional, with spin. DFT starts from a learned potential's guess (PET-MAD or PET-OMat) where that lies near the starting structure, and from the starting structure too where the guess goes far. A few collinear magnetic orders are tried wherever a moment survives, and the relaxation keeps the starting symmetry unless such an order lowers it. All this is at 0 K, for perfectly ordered crystals, without zero-point energy, spin–orbit coupling or a Hubbard U. VASP gives the energies, forces and stresses, and our own optimiser moves the atoms and the cell, with the stress corrected for the finite cutoff.", "as_run": ["These runs have the PAW file Te_sv_GW, which has Te's 4s, 4p and 4d shells in the valence, though most of our runs in VASP freeze those."], "caveats": ["Spin–orbit coupling, which is left out, may narrow or close this gap. In our tests on 266 insulators with bismuth, pooled over methods from PBE and r²SCAN to hybrids and G₀W₀, it took 0.45 eV off the gap in the median, and up to 1.7.", "The real crystal has Ge and Bi partly mixed. This is an ordered model of it."]}, "structure": {"cell": {"a": 4.386, "c": 24.144}, "sites": [["Bi", "2d", "1/3", "2/3", 0.1547], ["Bi", "2d", "1/3", "2/3", 0.4149], ["Ge", "1a", 0, 0, 0], ["Te", "1b", 0, 0, 0.5], ["Te", "2c", 0, 0, 0.227], ["Te", "2d", "1/3", "2/3", 0.6575], ["Te", "2d", "1/3", "2/3", 0.9315]], "relaxed_in": "vdW-DF3-opt2", "starting_structure": "a calculated one from the Materials Project", "before_relaxation": {"space_group": "P-3m1", "cell": {"a": 4.383, "c": 24.914}, "sites": [["Bi", "2d", "1/3", "2/3", 0.1505], ["Bi", "2d", "1/3", "2/3", 0.4173], ["Ge", "1a", 0, 0, 0], ["Te", "1b", 0, 0, 0.5], ["Te", "2c", 0, 0, 0.2199], ["Te", "2d", "1/3", "2/3", 0.652], ["Te", "2d", "1/3", "2/3", 0.9335]]}}, "values": {"volume_Å3_per_atom": 33.52, "density_g_per_cm3": 7.44, "formation_energy_eV_per_atom": -0.204, "band_gap_eV": 0.44, "least_direct_gap_eV": 0.44, "magnetic_order": "none"}, "notes_on_the_results": {"notes": ["Relaxed Bi₄GeTe₇: space group P-3m1, 12 atoms in the primitive cell, 33.52 Å³ per atom, 7.44 g/cm³", "Neighbours: Bi1 and Bi2 have 6 Te at 3.08 to 3.28 Å [BiTe₆ octahedron, angles 84 to 92°]. Ge has 6 Te at 3.02 Å [GeTe₆ octahedron]. Te1 has 6 Bi at 3.26 Å. Te2 and Te3 have 3 Bi at 3.08 Å. Te4 has 3 Ge at 3.02 Å and 3 Bi at 3.28 Å.", "The strongest bonds, judged by their lengths, form layers, and the shortest contact between those is Te–Te at 3.77 Å.", "Formation energy: −0.204 eV per atom, from rhombohedral Bi (space group R-3m), Ge (space group Fd-3m) and trigonal Te (space group P3_121).", "Magnetism: no moments survive from a start with parallel spins.", "Band gap (vdW-DF3-opt2): 0.44 eV, direct, at A. Spin–orbit coupling, which is left out, may narrow or close this gap. In our tests on 266 insulators with bismuth, pooled over methods from PBE and r²SCAN to hybrids and G₀W₀, it took 0.45 eV off the gap in the median, and up to 1.7.", "These runs have the PAW file Te_sv_GW, which has Te's 4s, 4p and 4d shells in the valence, though most of our runs in VASP freeze those."]}, "run_times": {"this_calculation": ["VASP, vdW-DF3-opt2 single point (12 atoms, 16 k-points, spin-polarised, light settings): 99 s on 16 vCPUs (AMD EPYC).", "The learned potential PET-OMat, finite-difference Hessian to precondition DFT's relaxation, 2 runs (12 atoms): 8 to 16 s each on 4 vCPUs.", "VASP, vdW-DF3-opt2 relaxation, 2 runs (12 atoms): 19 min (27 k-points, 6 steps) and 22 min (98 k-points, 3 steps) on 16 vCPUs.", "VASP, vdW-DF3-opt2 single point with band energies (12 atoms, 98 k-points, bands at 41 k-points): 15 min on 16 vCPUs (Intel Xeon).", "Together these used 15 vCPU-hours."]}}